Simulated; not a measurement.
{"formula": "CuAlGeS4", "space_group": "I-4", "property": "point defect", "of": {"defect": "S vacancy"}, "method": {"name": "r²SCAN supercell at one k-point, searched from several starting structures in PBEsol, corrected for its size, and set against HSE06's band edges", "program": "VASP 6.6.1, with our DFT code for the band edges and the permittivity, and pydefect 0.10.1 for the correction", "known_error": "Seven anion vacancies' levels were 0.6 eV from measured ones on average; formation energies were 0.5 eV off for Schottky and Frenkel pairs, nearly all in halides, and a like calculation of neutral oxygen vacancies was 0.8 eV off."}, "notes": ["Charges from +2 to 0 were calculated, in a supercell of 56 atoms whose images lie 10.7 Å apart. There, at one mean-value k-point, away from Γ, VASP relaxed eight defect structures with PBEsol, and then, with r²SCAN, the best at each charge that the defect held. A relaxation stops, often at its first step in the second functional, once it is predicted to gain under 4 meV more in the first or 8 meV in the second, and that gain is counted. One that runs out of steps may have up to 50 meV left. The size correction (after Kumagai and Oba) uses a static permittivity of 7.8 to 9.2 by axis.", "The remaining notes are on the crystal's structure and ground state.", "r²SCAN puts Cu's and Ag's filled d levels too high, so such a compound's gap is typically 0.6 to 1.1 eV too narrow, and can close."], "caution": "Some of these results are doubtful; see the notes after them.", "structure": {"cell": {"a": 5.338, "c": 10.031}, "sites": [["Cu", "2a", 0, 0, 0], ["Al", "2b", 0, 0, 0.5], ["Ge", "2c", 0, 0.5, 0.25], ["S", "8g", 0.2452, 0.2498, 0.3719]], "relaxed_in": "r²SCAN", "starting_structure": "a calculated one, made by putting other elements into a structure from the Materials Project or the Crystallography Open Database and relaxing it with the learned potential PET-OMat"}, "values": {"host_band_gap_eV": 2.97, "stable_charges": null, "transition_levels": [{"charges": "+2/0", "above_valence_band_eV": 0.62, "below_conduction_band_eV": 2.35}], "formation_energy_with_fermi_level_at_valence_band_top_eV": {"+2": 0.61, "+1": 1.74, "0": 1.86}, "formation_energy_with_fermi_level_in_mid_gap_eV": 1.86, "growth_for_these_energies": {"favours_the_defect": "most", "chemical_potentials_from_elements_at_0_K_eV": {"S": -0.6}, "in_equilibrium_with": ["elemental Ge", "solid CuAlS₂ from the Materials Project"]}, "opposite_growth": {"chemical_potentials_from_elements_at_0_K_eV": {"S": -0.04}, "in_equilibrium_with": ["solid GeS₂ from the Materials Project", "solid Cu₃GeS₄ from Alexandria", "solid CuAl₅S₈ from the Materials Project"], "adds_to_formation_energy_eV": 0.56}}, "ground_state": {"method": "r²SCAN", "program": "our DFT code", "energy_above_hull_meV_per_atom": 0, "magnetic_order": "none"}, "notes_on_the_results": {"notes": ["Aligned by the mean electrostatic potential, HSE06's valence-band top lies 0.67 eV below r²SCAN's, and its conduction-band bottom 0.23 eV above r²SCAN's, whose gap is 2.08 eV with the supercell's settings. Unless it is said below, a deep level stays put while those edges move, so its depth changes by that edge's shift.", "The level (+2/0) takes more than one electron at once (negative U), and there the charge +1 lies 0.50 eV higher.", "At a charge of +2, one Al atom nearby moves 1.1 Å away from the site, and then has 3 S at 2.20 to 2.24 Å. At a charge of 0, its nearest Ge (at first 2.23 Å away) moves about 0.4 Å inwards, its nearest Al (at first 2.27 Å away) moves about 0.2 Å inwards, and its nearest Cu (at first 2.30 Å away) moves about 0.6 Å outwards.", "No run was made at a negative charge, since the search stops where PBEsol shows no level of the defect's own for more electrons, so such a state isn't ruled out.", "A separate search, for the crystal's doping limits, found this defect lower, with a formation energy at the valence-band top of 4.32 eV at a charge of −1 and 6.83 eV at −2. So which charges are stable isn't settled, nor is any level or energy that this undercuts.", "These numbers aren't settled, and are only for information. The charges that came out stable are +2 and 0.", "The level (+2/0) lies inside r²SCAN's own valence band, and would leave the gap if it moved with that edge to HSE06's. Only the nearest neighbours are listed, so longer bonds may be left out. HSE06 often makes so wide a gap too narrow, by a few tenths of an eV or, in the widest, by over 2 eV, so levels may lie further from one edge or both than is given, and one just inside the true gap may be missed. The edges' error also passes into the formation energies of charged states, and of those with a shallow or localised carrier."]}, "run_times": {"this_property": ["Our DFT code, r²SCAN single point (7 atoms, 75 k-points): 5 s on 4 vCPUs (AMD EPYC).", "Our DFT code, HSE06 single point with band energies (7 atoms, 75 k-points, bands at 5 k-points): 46 s on 16 vCPUs (AMD EPYC).", "Our DFT code, r²SCAN single point with band energies (7 atoms, 128 k-points, bands at 4 k-points): 8 s on 4 vCPUs (Intel Xeon).", "Our DFT code, r²SCAN DFPT Γ-point phonons, permittivity and Born charges with their ground state (7 atoms, 5×5×5 k-mesh, further k-points of its own for the field's response): 20 s on 16 vCPUs (AMD EPYC).", "pydefect, finite-size charge corrections, 6 runs: 2 to 3 s each on 4 vCPUs, summing to 17 s.", "Its runs, timed or not, include those on the perfect crystal, and any on an element, but not those behind its hull of competing phases."]}}